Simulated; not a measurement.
{"formula": "Zr6ZnGa", "space_group": "P4/mmm", "property": "relaxed structure and formation energy", "method": {"name": "r²SCAN", "program": "dft", "known_error": "On alloys and other crystals with few anions or none in our tests, it missed measured formation enthalpies by 0.05 eV per atom and volumes by 1.5% on average. Its competing phases and elements may have used any of our builds. Put on one zero, their energies agreed within 0.13 meV per atom in nine of ten, but about one magnetic run in fifty ended in another state."}, "notes": ["A learned potential took the relaxation's first steps, and DFT finished it. No distortion of lower symmetry was looked for, except any that an order of spins or orbitals brings, so the crystal may be unstable against one.", "The hull is built from a list of measured and predicted phases of these elements, in the same method. Most of those were relaxed by a learned potential and then loosely by DFT, which in a few left the potential's cell as it was.", "In our tests the cohesive energies of 22 transition metals missed by 0.4 eV per atom on average, and a compound carries its elements' errors in proportion.", "The states at the Fermi level are averaged over about 0.1 eV.", "A label such as Zr1 counts that element's sites, in the structure's order.", "The formation energy is relative to ω-Zr (lower in r²SCAN than its usual form), hcp Zn and α-Ga."], "values": {"formation_energy_eV_per_atom": -0.244, "energy_above_hull_meV_per_atom": 35, "cohesive_energy_eV_per_atom": 5.05, "band_gap_eV": 0.0, "states_at_fermi_level_per_eV_per_atom": 0.89, "unenhanced_sommerfeld_coefficient_mJ_per_K2_per_mol_of_atoms": 2.09, "density_g_per_cm3": 6.91, "volume_Å3_per_atom": 20.49, "magnetic_order": "none", "dimensions_of_bonding": 3, "is_polar": false, "nearest_neighbours_Å": {"Zr–Ga": 3.07, "Zr–Zn": 3.07, "Zr–Zr": 3.07}, "neighbours": {"Zr1": "4 Zn at 3.07 Å and 8 Zr at 3.07 Å [cuboctahedron]", "Zr2": "8 Zr at 3.07 Å and 4 Ga at 3.07 Å [cuboctahedron]", "Zr3": "8 Zr at 3.07 Å, 2 Ga at 3.07 Å and 2 Zn at 3.07 Å [cuboctahedron]", "Zn": "12 Zr at 3.07 Å [cuboctahedron]", "Ga": "12 Zr at 3.07 Å [cuboctahedron]"}, "lowest_mixture_of_other_formulas": [{"formula": "Zr2Ga", "space_group": "I4/mcm", "share_of_atoms": 0.375, "formation_energy_eV_per_atom": -0.53, "structure_is_from": "the Materials Project"}, {"formula": "Zr", "share_of_atoms": 0.375}, {"formula": "ZrZn", "space_group": "Pm-3m", "share_of_atoms": 0.25, "formation_energy_eV_per_atom": -0.322, "structure_is_from": "the Materials Project"}], "energy_above_that_mixture_meV_per_atom": 35}, "structure": {"cell": {"a": 4.345, "c": 8.681}, "sites": [["Zr", "1a", 0, 0, 0], ["Zr", "1b", 0, 0, 0.5], ["Zr", "4i", 0, 0.5, 0.2505], ["Zn", "1c", 0.5, 0.5, 0], ["Ga", "1d", 0.5, 0.5, 0.5]], "relaxed_in": "r²SCAN", "before_relaxation": {"source": "a guess, made by putting other elements into a known structure and scaling its cell", "space_group": "P4/mmm", "cell": {"a": 4.355, "c": 8.67}, "sites": [["Zr", "1a", 0, 0, 0], ["Zr", "1b", 0, 0, 0.5], ["Zr", "4i", 0, 0.5, 0.2578], ["Zn", "1c", 0.5, 0.5, 0], ["Ga", "1d", 0.5, 0.5, 0.5]]}}, "notes_on_the_results": {"notes": ["Another structure of this formula, one from Alexandria in space group Pm-3, lies 10 meV per atom above the crystal.", "No lower state came from starting with parallel or opposed spins."]}, "run_times": {"relaxation_and_ground_state": ["The learned potential PET-MAD, first guess at the structure, which DFT may not use (8 atoms): 15 s on 4 vCPUs (AMD EPYC).", "r²SCAN single point, 12 runs (8 atoms): from 7 s (192 k-points, light settings) to 31 s (192 k-points, spin-polarised, light settings) on 4 vCPUs (Intel Xeon), summing to 3.9 min.", "r²SCAN relaxation (8 atoms, 216 k-points, 4 steps): 30 s on 4 vCPUs (Intel Xeon).", "r²SCAN single point with band energies (8 atoms, 294 k-points, bands at 144 k-points): 34 s on 4 vCPUs (Intel Xeon).", "Together these used 21 vCPU-minutes."]}}